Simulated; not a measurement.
{"formula": "AgBS2", "space_group": "I-42d", "property": "dielectric response", "method": {"name": "r²SCAN perturbation theory, at 0 K", "program": "dft"}, "notes": ["The indices and the reflectance, at normal incidence, hold well below the gap and above the vibrations, and the polarisability is by Clausius and Mossotti's relation. A single permittivity is a mean over directions, and the single index and the reflectance follow from the mean electronic permittivity. The principal indices are listed lowest first, and the birefringence is their spread.", "Tensors have x along a and y in the plane of a and b, and a Born tensor is that of the atom at its site's listed position, with a row for each direction of the field.", "The listed frequencies are harmonic, at Γ and transverse, with each degenerate set given once. Stability away from Γ wasn't calculated.", "The static permittivity is for a cell that keeps its shape, so it leaves out any part from a piezoelectric strain.", "The remaining notes are on the crystal's structure and ground state.", "r²SCAN puts Cu's and Ag's filled d levels too high, so such a compound's gap is typically 0.6 to 1.1 eV too narrow, and can close."], "caution": "Some of these results are doubtful; see the notes after them.", "values": {"static_permittivity": 9.38, "electronic_permittivity": 7.04, "ionic_permittivity": 2.34, "refractive_index": 2.65, "principal_refractive_indices": [2.571, 2.693, 2.693], "birefringence": 0.121, "reflectance_below_the_gap": 0.205, "electronic_polarisability_Å3_per_formula_unit": 10.3, "static_permittivity_tensor": [[9.62, 0, 0], [0, 9.62, 0], [0, 0, 8.92]], "electronic_permittivity_tensor": [[7.25, 0, 0], [0, 7.25, 0], [0, 0, 6.61]], "born_charges_e": [{"site": "Ag", "mean": 1.08, "tensor": [[1.18, -0.06, 0], [0.06, 1.18, 0], [0, 0, 0.88]]}, {"site": "B", "mean": 2.04, "tensor": [[2.09, -0.16, 0], [0.16, 2.09, 0], [0, 0, 1.94]]}, {"site": "S", "mean": -1.56, "tensor": [[-1.37, 0, 0], [0, -1.91, 0.62], [0, 0.47, -1.41]]}], "infrared_active_frequencies_cm-1": [44, 106, 144, 231, 313, 352, 515, 547, 647], "permittivity_that_each_adds": [0.04, 0.21, 0.71, 0.03, 0.15, 0.0, 0.41, 0.34, 0.45], "other_optical_frequencies_cm-1": [65, 276, 337, 375, 432, 587], "highest_polar_longitudinal_frequency_cm-1": 681}, "structure": {"cell": {"a": 5.499, "c": 8.539}, "sites": [["Ag", "4a", 0, 0, 0], ["B", "4b", 0, 0, 0.5], ["S", "8d", 0.3397, 0.25, 0.125]], "relaxed_in": "r²SCAN", "starting_structure": "a calculated one from the Alexandria database"}, "ground_state": {"method": "r²SCAN", "program": "dft", "energy_above_hull_meV_per_atom": 44, "magnetic_order": "none"}, "notes_on_the_results": {"notes": ["The k-mesh may be coarse for the vibrations. It wasn't refined further, since a small error in their forces would change the static permittivity by under 4%.", "Of the 2.34 that the ions add to the mean permittivity, 0.71 comes from the vibration at 144 cm⁻¹ (kinetic energy 49% S and 41% Ag), 0.45 from that at 647 cm⁻¹ (87% B and 13% S) and 0.41 from that at 515 cm⁻¹ (66% B and 34% S). The lowest vibration that adds 0.1 or more is at 106 cm⁻¹ (47% S, 40% Ag and 13% B), and adds 0.21. The polar vibrations' mean frequency, weighted by what each adds and taken over inverse squares, is 197 cm⁻¹. That leaves out those under 106 cm⁻¹, which together add only 0.04.", "The lowest optical vibration's kinetic energy is 84% Ag and 15% S, and the highest one's 87% B and 13% S.", "The remaining notes are on the crystal's structure and ground state.", "The crystal lies 44 meV per atom above another structure of this formula, one built by analogy with a form of NaBS₂, in space group R3c."], "on_the_method": {"known_error": "In our tests against measurements, in r²SCAN, electronic permittivities over 5, in transition metals' compounds, were typically 16% too high (12 crystals), and static ones under 20 in those compounds were 13% off (10, mostly measured at room temperature)."}}, "run_times": {"this_property": ["r²SCAN DFPT Γ-point phonons, permittivity and Born charges with their ground state (8 atoms, 5×5×5 k-mesh, further k-points of its own for the field's response): 11 s on 16 vCPUs (AMD EPYC)."]}}